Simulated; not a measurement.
{"material": "amorphous Ge₄₄Si₁₃S₃₀Te₁₃", "nominal_atomic_percent": {"Ge": 44.0, "S": 30.0, "Si": 13.0, "Te": 13.0}, "how_its_cells_were_made": "A learned potential (a NEP) cooled 6 melts of about 100 atoms (starting temperature 1200 K) at 0.7 K/ps, under 0.3 GPa, and another, PET-MAD, annealed them. VASP, in r²SCAN+rVV10 without spin, then relaxed each glass's atoms and volume at 0 K. The melts were cooled under a load, which was chosen to bring six trial glasses near their measured densities. So fast a quench leaves more disorder than a real glass has, and the composition may really crystallise or unmix.", "cell": "Number 2 of 6. One cell's values scatter about the glass's.", "atoms_in_the_cell": {"Ge": 44, "S": 30, "Si": 13, "Te": 13}, "structure": {"method": "A learned potential's quench, last relaxed in r²SCAN+rVV10 by our DFT code.", "cubic_cell_side_angstrom": 13.693, "positions_angstrom": {"Ge": [[0.7, 11.86, 12.42], [4.66, 13.41, 11.01], [8.45, 11.1, 1.4], [11.4, 7.05, 12.14], [12.09, 12.45, 1.3], [2.12, 4.56, 1.44], [3.23, 12.1, 12.72], [8.09, 13.14, 8.76], [3.91, 9.92, 2.34], [6.67, 1.77, 0.41], [4.08, 12.28, 1.37], [2.4, 9.01, 0.57], [9.49, 11.16, 9.22], [5.93, 4.05, 10.99], [1.61, 3.56, 11.57], [5.1, 5.0, 8.85], [12.91, 3.12, 12.02], [4.82, 5.24, 12.87], [9.55, 3.27, 9.63], [1.52, 6.65, 0.09], [3.46, 3.76, 7.54], [2.07, 8.62, 8.22], [0.64, 0.98, 2.54], [12.15, 4.23, 0.45], [13.59, 0.86, 6.82], [9.97, 10.58, 11.7], [12.59, 0.72, 11.69], [13.45, 2.9, 8.21], [1.97, 2.81, 9.27], [9.31, 4.39, 0.09], [10.12, 0.74, 12.32], [12.97, 4.6, 3.89], [6.33, 1.65, 11.54], [5.85, 12.05, 9.25], [12.0, 3.94, 9.84], [6.19, 7.59, 13.54], [3.61, 1.8, 5.99], [0.27, 4.07, 6.07], [4.43, 2.05, 3.67], [12.95, 6.19, 10.35], [1.53, 5.97, 11.35], [8.53, 1.16, 10.48], [1.29, 12.47, 7.38], [10.05, 12.3, 13.49]], "S": [[11.25, 0.69, 2.5], [10.1, 6.59, 3.07], [13.61, 6.78, 3.74], [7.0, 5.68, 5.58], [10.51, 5.57, 6.44], [8.72, 10.09, 7.34], [0.74, 10.48, 0.63], [8.06, 3.5, 7.87], [11.47, 8.89, 5.48], [8.51, 0.09, 6.63], [6.62, 10.03, 10.13], [5.33, 0.96, 7.37], [6.64, 1.54, 4.1], [3.79, 1.46, 0.06], [9.95, 11.85, 4.38], [12.88, 6.59, 0.3], [1.2, 2.09, 5.25], [11.76, 9.48, 2.31], [13.66, 0.11, 0.1], [4.16, 11.12, 8.0], [6.01, 11.96, 5.03], [13.19, 11.95, 4.49], [9.22, 3.45, 4.31], [12.03, 9.35, 11.62], [11.54, 1.02, 5.92], [2.73, 13.18, 5.59], [8.1, 7.11, 8.79], [5.59, 8.33, 7.14], [9.13, 2.03, 0.3], [1.37, 10.05, 10.08]], "Si": [[13.02, 9.78, 9.72], [3.14, 0.79, 2.03], [11.75, 7.82, 3.63], [6.55, 0.24, 5.81], [0.17, 3.37, 2.02], [8.69, 4.5, 6.12], [11.6, 10.54, 4.17], [10.69, 4.99, 4.36], [11.52, 13.32, 4.3], [6.52, 6.44, 7.53], [4.14, 11.57, 5.91], [7.22, 9.02, 8.35], [3.2, 3.49, 13.32]], "Te": [[2.2, 5.75, 6.43], [8.72, 8.99, 13.36], [11.96, 11.76, 8.59], [2.93, 9.66, 4.78], [3.55, 6.98, 9.96], [6.5, 12.59, 0.23], [13.11, 7.68, 8.22], [4.12, 9.6, 12.38], [2.24, 0.22, 9.67], [5.98, 8.37, 2.41], [4.02, 4.63, 3.32], [8.4, 4.98, 11.28], [6.74, 4.9, 1.02]]}}, "density": {"method": "The volume that VASP's r²SCAN+rVV10 gave after the learned potential's quench.", "known_error": "It was about 4% under the measured density in 32 chalcogenide glasses and films.", "g_per_cm3": 4.0}, "thermal_conductivity": {"method": "Calculated by the harmonic theory of Allen and Feldman, in r²SCAN+rVV10 without spin, by our plane-wave PAW DFT code. That relaxed the cell's atoms again at its volume, to 0.003 eV/Å, and found its force constants by perturbation theory, at 300 eV and Γ. They were interpolated to 4×4×4 wavevectors. The long-ranged forces of the Born charges are left out in this cell, where the filled and empty levels at that k-point, which may be a defect's, lie within 0.5 eV, and the levels there are smeared by 0.05 eV. A mode's diffusivity sums its couplings to the others by the heat flux, and we gave that sum's delta function a Gaussian's standard deviation of 0.57 meV, which is four spacings of the lower half of the modes. The modes have Bose–Einstein statistics, and the structure is frozen at every temperature. Anharmonicity, the long free paths of sound waves, any electrons' heat and a film's interfaces are left out.", "known_error": "It usually reads low, and it failed its check on changes. For about 35 chalcogenide glasses and films at room temperature, it gave a median of about 0.75 of the measured value, and 0.6 to 1.15 for eight in ten. Most bulk selenides read about 0.7, as did Ge₂Sb₂Te₅, the best-measured film, while one laboratory's films and two Te-rich glasses mostly read high. It followed the changes among bulk Ge–Ga–Se glasses, but among like tellurides it did worse than assuming none. Other temperatures are unchecked, and many such glasses soften or crystallise below 600 K.", "at_300_k_w_per_m_k": 0.226, "along_x_y_and_z_at_300_k_w_per_m_k": [0.22, 0.257, 0.2], "by_temperature_w_per_m_k": {"100 K": 0.191, "150 K": 0.21, "200 K": 0.219, "250 K": 0.223, "300 K": 0.226, "400 K": 0.228, "500 K": 0.229, "600 K": 0.23}}, "run_times": ["r²SCAN+rVV10 relaxation, perturbation theory and Allen–Feldman sums in our DFT code (100 atoms): 462 s on 16 vCPUs (AMD EPYC)."]}